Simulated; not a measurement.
{"formula": "Ag7Zn2Sn2", "space_group": "Cm", "property": "plasma frequency and Fermi velocity", "method": {"name": "r²SCAN", "program": "The DFT code and BoltzTraP2 26.3.1", "known_error": "In our tests on 28 metals, its plasma frequencies missed the measured ones by 13% in the median and were mostly too high, most of all in the magnets Fe and FeSn, at 1.7 and 2.6 times the measured."}, "notes": ["BoltzTraP2 interpolated the bands from 831 irreducible k-points. The sums over the Fermi surface are at 300 K, without spin–orbit coupling. The plasma frequency is Drude's, unscreened. All electrons are taken to have one mean free path λ, which isn't calculated. Correlations that make electrons heavier are left out.", "The remaining notes are on the crystal's structure and ground state.", "r²SCAN puts grey tin, the reference for Sn, about 0.1 eV per atom too far below white tin, the metal (against the real difference in Mehl et al., arXiv:2010.07168). So a metal's formation energy can be about 0.1 eV too high for each Sn atom, as our fit to measured intermetallics also finds, with a wide scatter. That changes its energy above the hull only where elemental Sn is a competing phase."], "structure": {"cell": {"a": 8.241, "b": 11.096, "c": 4.856, "beta": 114.74}, "sites": [["Ag", "2a", 0, 0, 0], ["Ag", "4b", 0.0064, 0.1358, 0.5137], ["Ag", "4b", 0.1256, 0.3711, 0.2654], ["Ag", "4b", 0.3162, 0.1285, 0.3885], ["Zn", "2a", 0.3116, 0, 0.8821], ["Zn", "2a", 0.612, 0, 0.7697], ["Sn", "4b", 0.3111, 0.2778, 0.8884]], "relaxed_in": "r²SCAN", "starting_structure": "a calculated one from the Alexandria database"}, "values": {"plasma_frequency_eV": 5.25, "rms_fermi_velocity_1e5_m_per_s": 9.08, "resistivity_times_mean_free_path_1e-16_ohm_m2": 17.1, "lowest_plasma_frequency_eV": 5.05, "highest_plasma_frequency_eV": 5.54, "resistivity_times_mean_free_path_along_best_axis_1e-16_ohm_m2": 15.2, "resistivity_times_mean_free_path_along_worst_axis_1e-16_ohm_m2": 18.4}, "ground_state": {"method": "r²SCAN", "program": "dft", "energy_above_hull_meV_per_atom": 83, "magnetic_order": "none"}, "notes_on_the_results": {"notes": ["The plasma frequency is 5.54 eV at 18° from c, 5.13 along b and 5.05 at 18° from the normal to the bc plane, with a root mean square of 5.25. On their own k-mesh, these sums have 0.23 states per eV and atom at the Fermi level.", "The resistivity times λ is 15.2 × 10⁻¹⁶ Ω m² at 14° from c, 18.2 along b and 18.4 at 14° from the normal to the bc plane, with a harmonic mean of 17.1."]}, "run_times": {"this_property": ["r²SCAN single point with band energies, 5 runs (11 atoms, 224 k-points): from 21 s to 60 s (both of those: bands at 320 k-points) on 16 vCPUs, summing to 2.7 min.", "BoltzTraP2, band interpolation and Boltzmann transport, 3 runs (11 atoms, 6 bands): from 8 s (109 irreducible k-points) to 12 s (831 irreducible k-points) on 4 vCPUs (AMD EPYC), summing to 29 s.", "Together these used 45 vCPU-minutes."]}}